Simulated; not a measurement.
{"formula": "Ba5Ta4O15", "space_group": "P-3m1", "property": "point defect", "of": {"defect": "Ti on Ta's site", "site": ["Ta", "2d", "1/3", "2/3", 0.8962]}, "method": {"name": "r²SCAN supercell at one k-point, searched from several starting structures in PBEsol, relaxed in VASP, given its energies by single points in our DFT code, corrected for its size, and set against HSE06's band edges", "program": "VASP 6.6.1 for the supercells' structures, with our DFT code for their energies, our DFT code for the band edges and the permittivity, and pydefect 0.10.1 for the correction", "known_error": "Twenty-four acceptors' levels were 0.26 eV from measured ones on average, and mostly too deep, and localised holes were up to 0.8 eV too deep; formation energies were 0.5 eV off for Schottky and Frenkel pairs, nearly all in halides, and a like calculation of neutral oxygen vacancies was 0.8 eV off. All those tests but the oxygen vacancies' had VASP's energies for the supercells, and not our DFT code's. The cells weren't relaxed again in our DFT code, which would usually change the energies only slightly."}, "notes": ["Where Ti has a partly filled d or f shell, its levels are less sure, since r²SCAN misplaces such a shell.", "This Ti has no valence electron left to give once the defect's charge is −1, so at +1 the further holes are on the host's atoms, some of which may have formed a new bond. Only the nearest neighbours are listed, so longer bonds may be left out. In such a compound of Ta, HSE06's gap may be too wide as well as too narrow, and the levels' depths err with it. The edges' error also passes into the formation energies of charged states, and of those with a shallow or localised carrier.", "The remaining notes are on the crystal's structure and ground state.", "In a wide-gap oxide of Ti, V, Nb, Ta, Mo or W, the gap in r²SCAN is typically 0 to 15% below the measured edge of absorption, by our tests.", "With spin–orbit coupling a gap in r²SCAN is usually too narrow, so it needn't be nearer the real one than the gap without."], "caution": "Some of these results are doubtful; see the notes after them.", "values": {"host_band_gap_eV": 4.53, "stable_charges": [1, 0, -1, -2], "transition_levels": [{"charges": "+1/0", "above_valence_band_eV": null, "below_conduction_band_eV": null}, {"charges": "0/-1", "above_valence_band_eV": null, "below_conduction_band_eV": null}, {"charges": "-1/-2", "above_valence_band_eV": 4.08, "below_conduction_band_eV": 0.45}], "formation_energy_with_fermi_level_at_valence_band_top_eV": {"+1": null, "0": null, "-1": 2.23, "-2": 6.31}, "formation_energy_with_fermi_level_in_mid_gap_eV": -0.04, "growth_for_these_energies": {"favours_the_defect": "most", "chemical_potentials_from_elements_at_0_K_eV": {"Ti": -8.88, "Ta": -9.69}, "in_equilibrium_with": ["O₂ gas at 1000 K and 1 bar", "solid Ba₂TiO₄ from the Materials Project", "solid BaTiO₃ from the Materials Project"]}, "unpaired_electrons": {"+1": null, "0": 1, "-1": 0, "-2": 1}}, "structure": {"cell": {"a": 5.8, "c": 11.85}, "sites": [["Ba", "1a", 0, 0, 0], ["Ba", "2d", "1/3", "2/3", 0.2114], ["Ba", "2d", "1/3", "2/3", 0.5681], ["Ta", "2c", 0, 0, 0.3137], ["Ta", "2d", "1/3", "2/3", 0.8962], ["O", "3e", 0.5, 0, 0], ["O", "6i", 0.1633, 0.8367, 0.3859], ["O", "6i", 0.1689, 0.8311, 0.8093]], "relaxed_in": "r²SCAN", "starting_structure": "a measured one from the Crystallography Open Database"}, "ground_state": {"method": "r²SCAN", "program": "our DFT code", "energy_above_hull_meV_per_atom": 0, "magnetic_order": "none"}, "notes_on_the_results": {"notes": ["Charges from +1 to −2 were calculated, in a supercell of 72 atoms whose images lie 10.0 Å apart. There, at one mean-value k-point, away from Γ, VASP relaxed ten defect structures with PBEsol, and then, with r²SCAN, the best at each charge that the defect held. A relaxation stops, often at its first step in the second functional, once it is predicted to gain under 4 meV more in the first or 8 meV in the second, and that gain is counted. One that runs out of steps may have up to 50 meV left. The size correction (after Kumagai and Oba) uses a static permittivity of 19 to 49 by axis. Of two sites it is on the one that is lowest at a charge of −1, by 0.22 eV in PBEsol. Its other charges were started only there, and on another site its levels may differ.", "Aligned by the mean electrostatic potential, HSE06's valence-band top lies 0.70 eV below r²SCAN's, and its conduction-band bottom 0.24 eV above r²SCAN's, whose gap is 3.58 eV with the supercell's settings. These values leave out spin–orbit coupling, which narrows the ground state's gap by 0.11 eV. Unless it is said below, a deep level stays put while those edges move, so its depth changes by that edge's shift.", "The formation energies and levels are from single points in our DFT code with r²SCAN, at the same k-point, on the structures that VASP relaxed: the perfect cell's and the defect's at charges of +1, −1 and −2, and also as the trapped hole distorts it. The elements' energies are our DFT code's too, as the chemical potentials are. The structures, the spins, the orbitals that decide which states count and the relaxation that follows a capture are VASP's. So are r²SCAN's own gap and band edges above, and the energy by which the perfect crystal traps a carrier, which therefore compares only roughly with the energies here.", "At a charge of −1, it has 6 O at 1.87 to 2.20 Å, where Ta had 6 O at 1.95 to 2.08 Å. At a charge of −2, with one unpaired electron and 73% of the atoms' spin on one Ti, it has 6 O at 1.92 to 2.20 Å, where Ta had 6 O at 1.95 to 2.08 Å. At a charge of +1, it has 6 O at 1.87 to 2.22 Å, where Ta had 6 O at 1.95 to 2.08 Å, and lies 0.4 Å off the site, and 2 O atoms have moved 0.6 to 0.8 Å off their sites. At a charge of 0 the defect has the localised hole. It is shared by two O, which close from 2.86 to 2.54 Å and hold 46% and 35% of its orbital.", "The following capture's numbers are only for information, and aren't settled, since the energy of one of its two charges isn't. At a charge of 0 the defect can capture an electron from the conduction-band bottom, which frees 3.87 eV. The atoms then move, by 3.4 amu^½ Å in mass-weighted distance, and give 1.22 eV to phonons, so the emission peaks at 2.65 eV. Of that relaxation, 0.36 eV is the correction for the cell's size, mostly for the ions' polarisation beyond it. The motion and its forces are only those within the cell. By the forces that set off that motion, the phonons' mean energy is 49 meV, and so the Huang–Rhys factor is 25. That makes the band 0.58 eV wide at half its height in the cold, and 0.67 eV at 300 K. The two states' parabolas cross 1.4 eV up, which is the classical barrier to capture without light. Any error in HSE06's gap passes into these energies.", "A hole traps itself beside it by 0.62 eV, and in the perfect crystal by 0.68 eV, both by VASP, so the defect hardly binds it, and the energy and levels at a charge of 0 aren't counted.", "These numbers aren't settled, and are only for information. With the Fermi level at the valence-band top, the formation energy came out at 1.57 eV at a charge of 0. A localised carrier's energy is from an orbital of the distorted cell without it, and moves with its band edge from r²SCAN to HSE06.", "O₂ is taken as no richer than at 1000 K and 1 bar, and all else is at 0 K. With the Fermi level less than 2.30 eV below the conduction-band bottom its energy is below zero, so it would form until it had pushed the Fermi level back.", "With two or more holes, this defect may have a lower structure than the search found, since two O atoms can then bond, and not every pair was tried. So the values that this is likeliest to change aren't given, and the others are for the structures that were found."]}, "run_times": {"this_property": ["Our DFT code, HSE06 single point with band energies (24 atoms, 36 k-points, bands at 1 k-point): 71 s on 16 vCPUs (AMD EPYC).", "Our DFT code, r²SCAN single point with band energies, 2 runs (24 atoms, 75 k-points): 15 s (bands at 4 k-points) and 20 s (bands at 13 k-points) on 4 vCPUs.", "Our DFT code, r²SCAN DFPT Γ-point phonons, permittivity and Born charges with their ground state (24 atoms, 36 k-points, further k-points of its own for the field's response): 56 s on 16 vCPUs (AMD EPYC).", "pydefect, finite-size charge corrections, 18 runs: 1 to 4 s each on 4 vCPUs (AMD EPYC), summing to 37 s.", "Our DFT code, r²SCAN single point, 5 runs (72 atoms, 1 k-point): from 20 s to 56 s (spin-polarised, charged cell) on 4 vCPUs (Intel Xeon), summing to 2.5 min.", "Its runs, timed or not, include those on the perfect crystal, and any on an element, but not those behind its hull of competing phases."]}}